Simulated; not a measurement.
{"formula": "Ta2Te2Se", "space_group": "C2/m", "property": "band gap", "method": {"name": "HSE06, without phonons or spin–orbit coupling, but for the values that name the coupling", "program": "dft", "known_error": "In our tests HSE06 closed several narrow gaps, of up to 0.3 eV, and an optical one of 0.75 eV. A zero can also be false where the real crystal has a lower symmetry."}, "notes": ["The calculation keeps the crystal's symmetry, so it could miss a gap that needs orbitals or charges to order, or atoms to pair."], "caution": "The crystal's structure or ground state is in some doubt; see the notes after the results.", "structure": {"cell": {"a": 14.024, "b": 3.475, "c": 11.995, "beta": 121.65}, "sites": [["Ta", "4i", 0.0824, 0, 0.1449], ["Ta", "4i", 0.2702, 0, 0.6142], ["Te", "4i", 0.0652, 0, 0.3649], ["Te", "4i", 0.3906, 0, 0.0284], ["Se", "4i", 0.299, 0, 0.285]], "relaxed_in": "r²SCAN+rVV10", "starting_structure": "a calculated one, made by putting other elements into a structure from the Materials Project or the Crystallography Open Database and relaxing it with the learned potential PET-OMat"}, "values": {"band_gap_eV": 0.0, "band_gap_with_spin_orbit_eV": 0.0}, "ground_state": {"method": "r²SCAN+rVV10", "program": "dft", "energy_above_hull_meV_per_atom": 12, "band_gap_eV": 0.0, "band_gap_with_spin_orbit_eV": 0.0, "magnetic_order": "none"}, "notes_on_the_results": {"notes": ["When HSE06 is made self-consistent with spin–orbit coupling, there is still no gap.", "The remaining notes are on the crystal's structure and ground state.", "The crystal lies 12 meV per atom above another structure of this formula, one from OQMD in space group C2/m too but with its atoms arranged differently."]}, "run_times": {"this_property": ["HSE06 single point with band energies (10 atoms, 81 k-points, bands at 9 k-points): 41 s on 16 vCPUs (AMD EPYC).", "HSE06 single point (10 atoms, 81 k-points): 31 s on 16 vCPUs (AMD EPYC).", "r²SCAN+SOC single point with band energies (10 atoms, 120 k-points, with a search for the band edges over many further k-points): 31 s on 16 vCPUs (AMD EPYC).", "HSE06+SOC single point with band energies (10 atoms, 81 k-points, bands at 4 k-points): 3.5 min on 32 vCPUs (AMD EPYC).", "r²SCAN single point (10 atoms, 48 k-points): 11 s on 4 vCPUs (AMD EPYC).", "r²SCAN single point (10 atoms, 400 k-points): 14 s on 16 vCPUs (AMD EPYC).", "r²SCAN single point with band energies (10 atoms, 225 k-points, bands at 236 k-points): 18 s on 16 vCPUs (AMD EPYC).", "Together these used 2.5 vCPU-hours."]}}